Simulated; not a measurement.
{"formula": "Au2InGa", "space_group": "P2_1/m", "property": "surface energy and work function", "of": {"face": "(1 0 -1)", "termination": "half a plane of Ga, with Au at 0.57 Å beneath it as cut"}, "method": {"name": "r²SCAN on a slab", "program": "dft", "known_error": "In our r²SCAN tests, work functions were 0.2 eV too low on average and up to 0.7 (37 faces of 16 crystals), and five elements' mean surface energies within 21% of measurement; compounds' are untested."}, "notes": ["The surface stress is rough: in our test on one face of a metal, it went from 0.8 to 1.9 N/m with the mesh and the thickness.", "The cut leaves half of one plane on each side, and a face that ends in a whole plane can have very different values.", "The slab is bare and stoichiometric. A learned potential (PET-OMat) chose its cut and starting positions, from which r²SCAN relaxed it. A reconstruction may have been missed, and no other thickness was tried.", "The values leave out spin–orbit coupling."], "values": {"surface_energy_J_per_m2": 0.81, "work_function_eV": 4.36, "tensile_surface_stress_averaged_over_directions_N_per_m": 0.0, "outer_atoms_move_out_from_slab_middle_A": {"Ga": -0.13}}, "structure": {"cell": {"a": 5.767, "b": 3.894, "c": 7.407, "beta": 109.3}, "sites": [["Au", "2e", 0.186, 0.25, 0.0093], ["Au", "2e", 0.197, 0.25, 0.5809], ["In", "2e", 0.7199, 0.25, 0.6775], ["Ga", "2e", 0.6594, 0.25, 0.1669]], "relaxed_in": "r²SCAN", "starting_structure": "a calculated one from the Alexandria database", "slab": {"atoms": 24, "thickness_A": 15.6, "surface_cell": {"a": 3.89, "b": 7.74, "gamma": 90.0}}}, "ground_state": {"method": "r²SCAN", "program": "dft", "energy_above_hull_meV_per_atom": 18, "magnetic_order": "none"}, "notes_on_the_results": {"notes": ["The cut breaks 13.3 Au–Ga (2.66 Å), 10.0 Au–Au (2.93 to 3.19 Å), 6.6 Au–In (3.06 Å) and 6.6 Ga–Ga (3.21 Å) bonds per nm², for the two new faces together.", "Another cut of this face gives 0.9 J/m², as the mean of its two sides."]}, "run_times": {"this_property": ["The learned potential PET-OMat, first guess at the structure, which DFT may not use (8 atoms): 8 s on 4 vCPUs (Intel Xeon).", "The learned potential PET-OMat, screening and relaxations of candidate slabs, 4 runs (at most 112 atoms): from 37 s (1 face) to 5.0 min (15 faces) on 16 vCPUs, summing to 7.6 min.", "r²SCAN relaxation in a fixed cell, 6 runs (cell with vacuum): from 18 s (16 atoms, 70 k-points, 4 steps) to 2.1 min (32 atoms, 36 k-points, 6 steps) on 16 vCPUs, summing to 4.6 min.", "r²SCAN single point, 10 runs: from 11 s (8 atoms, 1,274 k-points) to 77 s (24 atoms, 112 k-points, cell with vacuum) on 16 vCPUs, summing to 5.5 min.", "Together these used 4.7 vCPU-hours.", "These runs were for 6 cuts of its faces together."]}}